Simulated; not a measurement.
{"material": "amorphous Cu₇₀Zr₃₀", "family": "amorphous metals", "design": {"base": "Cu", "second": "Zr", "second_percent": 30, "third": null, "third_percent": 0, "fourth": null, "fourth_percent": 0}, "nominal_atomic_percent": {"Cu": 70.0, "Zr": 30.0}, "method": "The learned potential PET-MAD-S 1.6 cooled 6 melts of about 100 atoms (starting temperature 1500 to 1800 K) at 12 to 14 K/ps, with its pressure corrected to DFT's, to 45% of their starting temperature, and then to 300 K in a few ps. r²SCAN then relaxed each glass's atoms and volume at 0 K. So fast a quench leaves more disorder than a real glass has, and the composition may really crystallise or unmix. VASP then calculated the cells in r²SCAN at one k-point, without spin. A cell counts as relaxed if no force is over 0.15 eV/Å. For the moduli, our DFT code relaxed the atoms of each cell further, to a tolerance of 0.01 eV/Å, in r²SCAN at one k-point, at VASP's volume and with spin treated as in VASP. In the cells that gave moduli, no atom moved by more than 0.10 Å. Our DFT code then relaxed the atoms again under each of six strains, at ±1%. A cell gives no moduli if an atom then moves by over 0.15 Å. The cells that stay elastic may be stiffer than the others. A standard error from two or three cells can be far too small. One k-point is coarse for a metal, so a finer mesh could move the moduli either way. The moduli are Voigt's averages, an upper bound. Neighbours are counted within the mean of their solid-angle shells, and their means are over the atoms. The mean bond length averages each kind of bond's median. In the list of neighbours alone, the pairs of Zr with any metal are instead counted up to the first minimum in each pair's radial distribution function, pooled over our metallic glasses: 3.82 Å for Cu–Zr and 4.18 Å for Zr–Zr. Those minima are broad, and cutoffs that were 0.1 Å shorter would lower the count around Zr by 2%. The longest of those pairs needn't touch. The solid-angle shells leave out a large atom's furthest neighbours, so the mean coordination number is under this list's average of 13.1, and the mean bond length is shorter than it would be over this list's pairs. Counts up to those minima weren't in the check against measurements. The formation energy is from the elements' crystals and molecules, whose runs had their own cutoff and k-meshes, with no correction.", "check_against_measurements": {"summary": "Against measurements on amorphous metals, this method's mean error, and its root-mean-square error in a change, were: density 3% high and 9% (31 cases); Young's modulus 9% low and 17% (58 cases, and 2 with no value). Over amorphous materials of all sorts, they were 1% high and 2% for 50 bond lengths, and 1% high and 13% for 53 coordination numbers. No formation energy or thermal conductivity was compared. Magnetisations were compared almost only for alloys rich in Fe, Co and Ni. The spins start parallel, so a dilute alloy can keep a moment here and really be no ferromagnet, as Co₄₅Y₅₅ did, with 0.12 T. Moduli for which DFT relaxed the atoms under strain, as here, weren't compared with measurements. In those that were, a learned potential proposed how the atoms shift, which relaxes them less fully, and so gives stiffer values. So this record's method is probably further below measured moduli, on average, than that comparison shows.", "properties": {"density": {"bar": "missed, with an error in a change of 9%, against a bar of 5.5% and 80% for predicting no change", "least_change_taken_as_resolved": "10%"}, "Young's modulus": {"bar": "unchecked", "least_change_taken_as_resolved": "22%"}}}, "density_g_per_cm3": {"mean": 7.954, "standard_error": 0.005, "cells": 6}, "youngs_modulus_gpa": {"mean": 80.865, "standard_error": 6.46, "cells": 3}, "mean_coordination": {"mean": 11.973, "standard_error": 0.032, "cells": 6}, "mean_bond_length_angstrom": {"mean": 2.752, "standard_error": 0.004, "cells": 6}, "formation_energy_ev_per_atom": {"mean": -0.074, "standard_error": 0.003, "cells": 6}, "reuss_lower_bound_on_youngs_modulus_gpa": 65.272, "neighbours": {"Cu": {"Cu": {"number": 6.686, "median_distance_angstrom": 2.567}, "Zr": {"number": 4.952, "median_distance_angstrom": 2.832}}, "Zr": {"Cu": {"number": 11.556, "median_distance_angstrom": 2.832}, "Zr": {"number": 4.811, "median_distance_angstrom": 3.43}}}, "notes_on_the_results": {"remarks": ["Cell 1 gave no elastic constants. An atom moved by over 0.15 Å under a strain of 1%, which doesn't count as elastic.", "Cell 4 gave no elastic constants. An atom moved by over 0.15 Å under a strain of 1%, which doesn't count as elastic.", "Cell 5 gave no elastic constants. An atom moved by over 0.15 Å under a strain of 1%, which doesn't count as elastic."]}, "run_times": ["tight r²SCAN relaxation in our DFT code, 6 runs (100 atoms): 42 to 49 s each on 16 vCPUs (AMD EPYC, Intel Xeon).", "r²SCAN relaxations in our DFT code at a strain of each sign, 22 runs (100 atoms): 56 to 296 s each on 16 vCPUs (AMD EPYC, Intel Xeon)."]}